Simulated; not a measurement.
{"title": "A matched pair for the selective deposition of TiO₂: Ti(NMe₂)₄, with no inhibitor, on Ru(0001) and on HfO₂", "precursor": "Ti(NMe₂)₄ [tetrakis(dimethylamido)titanium]", "series": ["Selective deposition: each precursor, with no inhibitor, on two surfaces. The first is bare Ru(0001), and the second is amorphous HfO₂ with 6.7 OH per nm²", "Selective deposition: Ti(NMe₂)₄ [tetrakis(dimethylamido)titanium], with no inhibitor, on two surfaces. The first is bare Ru(0001), and the second is each member in turn"], "method": "Plane-wave PAW DFT, on periodic slabs. Learned potentials quenched any glass and proposed the poses and paths, and r²SCAN+rVV10 refined the lowest, so it gives the structures, bond lengths and charges. The other functionals' energies are single points on those structures, with hybrids only where the slab has a gap. A lower pose or path may exist, and only a few sorts of first reaction were searched.", "known_errors": "Such calculations failed our test of whether they predict a measured selectivity. A kinetic rule, which we fixed beforehand, turned their energies into a call of growth on one surface, on the other, or with no selectivity. It was right for 22 of 50 published cases (44%), where always saying “no selectivity” is right for 25. Of the 25 selective cases it got 6 and had 3 backwards, and it called 9 of the other 25 selective. Where all the functionals agreed it was right for 19 of 38. On 24 further cases it got 11, as does that same guess. This tests the slabs, the energies and that rule together, and says nothing of any one energy's accuracy. The simpler comparisons of rates that are given here weren't tested themselves, and neither they nor the methods' agreement should be read as a forecast of whether or where a film grows. Each surface is one small, ideal patch, which is taken to stay as it is. A rate is that of the most reactive site that was found, however scarce, so a face with few such sites can seem as reactive as one with many. Steps, grain boundaries, dirt, later reactions, the precursor's decomposition in the gas and the growth of nuclei are left out, so a ratio of first steps' rates isn't a film's selectivity. This method's transition states missed our check against measurements: r²SCAN+rVV10 put 18 of 19, mostly of small molecules on silicon and metals, lower against the gas than experiments do, and was off by 0.38 eV on average (76% of their mean size, or 3.7 decades in a rate at 250 °C), and rev-vdW-DF2 by 0.30 eV (59%). A second check judged r²SCAN+rVV10's mean errors by pass marks that we fixed beforehand. Its measurements are mostly of small molecules, and its desorptions mostly of weakly bound ones, near 200 K. The 55 free-energy barriers to desorption from metals were 22% off, mostly too high, which passes, but is no better than guessing one value for all (rev-vdW-DF2 was 30% off, mostly too low, and misses). Without Au and Ag r²SCAN+rVV10's error is 32%, which would miss. The 31 on bare oxides and graphite were 18% off, which passes (rev-vdW-DF2 was 29% off, and misses). The 20 prefactors of desorption were 1.5 decades off, mostly too high, which only just passes, but is no better than guessing one value for all. The 16 free-energy barriers to a first reaction on metals were 26% off, mostly too low, which misses (rev-vdW-DF2 was 26% off, mostly too low, and misses). The 14 free-energy barriers to a layer's decomposition on metals were 51% off, mostly too high, which misses, and is no better than guessing one value for all (rev-vdW-DF2 was 50% off, and misses). The worst was four times too high, in a perfect layer that left its fragments no free site, and 3 more layers gave no value. The 10 chances that a precursor reacts at a collision were 4.2 decades off, too high in 8, which misses, and is no better than guessing one value for all (rev-vdW-DF2 was 4.0 decades off, too high in 8, and misses). About half of those references are our estimates from the dose that saturates a face, whereas the calculation is for its best site. The 12 chances that H₂ or CH₄ reacts at a collision with a metal were 1.6 decades off, too high in 12, which passes (rev-vdW-DF2 was 1.0 decades off, too high in 10, and passes). The 43 full layers' densities were 27% off, which misses. On metals the outcome was right for 42 of 43 molecules that react on heating, and 18 of 27 that leave whole, which misses. Another 5 of its slowest cases hadn't ended. No rate was checked for a precursor of Mo, Ru or Hf, on a native oxide, or for any precursor on a layer.", "definitions": "Energies are electronic ones, in eV, with no zero-point term. A binding energy, a top and a reaction energy count from the surface and the molecule apart, and are negative where they lie lower. A reaction's top is its highest saddle, or what stands in for one, and its products may lie higher still. Its barrier is that top above the whole molecule's bound state, as it's given. No barrier was searched between that state and the gas or a path's start, so the desorption barrier is taken as the binding's size. A reaction's values are those of the site where its path was followed, and its product may lie lower at another. A table of the fastest reaction's rates takes each method's own fastest at each temperature. A star marks what is bound to the surface, and ·H a molecule or ligand that has taken up a hydrogen.", "rates": {"about": "Rates are by transition-state theory, from each named method's energies on r²SCAN+rVV10's structures, with a value for each temperature. The spread is the range of the methods' logarithms. rev-vdW-DF2 and optB88-vdW are close kin, so their agreement shows little. Gases are ideal, with their translation, rigid rotation, symmetry number and spin. Calculated vibrations are r²SCAN+rVV10's harmonic ones, of the whole molecule and of the surface's light atoms that it engages. A small imaginary one counts as real, and any under 50 cm⁻¹ is raised to that. Estimated vibrations come from a rule of ours, which turns a gas's rigid motions into soft vibrations and is fitted to calculated ones, so their prefactors are only typical ones. On 919 calculated states, most of them outside that fit, it misses the free energy's thermal part by 12% on average (about 13-fold in a rate at 280 °C), and by far more with bulky ligands, so it's shifted to match a like calculated state where there is one. Every site is taken to cover 0.2 nm², to match the calculated one, to ignore its neighbours and to trap each molecule that strikes it while it's empty. Desorption follows from that by detailed balance. “At once” marks a constant over kT/h, about 10¹³ s⁻¹, where this theory fails and no spread is given. A reaction's rate is how fast an unreacted site is converted for good, if that were its only reaction. A product can fall back until its by-product leaves, or until a further step uses it up, which is assumed to take a second. Only the time that a site spends unreacted is counted, so a rate can exceed that step's. An H atom that splits off an arriving molecule on a metal is assumed not to return. The rate includes the wait for a molecule, so it can't exceed the collisions, and methods that all reach that limit may still differ on the barrier. Tunnelling, other conformers and a weakly bound molecule's free gliding are left out, so the spread isn't the whole error. These are single steps on an ideal face, and not rates of growth.", "celsius": [150, 250, 350], "pressures_Pa": {"precursor": 10}}, "surfaces": {"Ru(0001)": {"is": "bare Ru(0001)", "work_function_eV": {"r²SCAN+rVV10": 5.15}}, "HfO₂": {"is": "amorphous HfO₂ with 6.7 OH per nm²", "note": "This is one patch of 1.2 nm² of one glass, whose sites differ from each other and from other patches'.", "slab's_band_edges_from_the_vacuum_eV": {"r²SCAN+rVV10": {"highest_filled": -5.69, "lowest_empty": -1.4}, "HSE06-D3(BJ)": {"highest_filled": -6.39, "lowest_empty": -1.07}}}}, "precursor_on_the_clean_surfaces": {"Ru(0001)": {"cell": "1.01 nm², 64 atoms before the gas, 3×3 k-points and 510 eV", "doubts": ["Some of these results are doubtful; see the notes after them."], "whole_molecule": {"held_by": "3 bonds between its Ti and the face's Ru and 3 bonds between its N and the face's Ru", "shortest_distances_Å": {"its Ti to the face's Ru": 2.76, "its N to the face's Ru": 2.16}, "its_most_stretched_bond": "Ti–N, by 8%", "bader_charge_of_the_bound_molecule_e": -0.11, "binding_energy_eV": {"r²SCAN+rVV10": -3.74, "rev-vdW-DF2": -3.02, "optB88-vdW": -2.98, "spread": "0.76 eV (20%)"}, "vibrations": "calculated", "desorption": {"log10_prefactor_per_second_at_250_C": 23.8, "log10_rate_constant_per_second": {"r²SCAN+rVV10": [-20.6, -12.1, -6.3], "rev-vdW-DF2": [-12.0, -5.1, -0.5], "optB88-vdW": [-11.5, -4.8, -0.2], "spread": [9.1, 7.3, 6.1]}}}, "fastest_reaction_by_r²SCAN+rVV10_at_250_C": {"equation": "Ti(NMe₂)₄ → C₈H₂₃N₄Ti* + H*, by C–H scission", "doubts": ["Some of these results are doubtful; see the notes after them."], "sort": "scission of one of its C–H bonds", "lengths_at_its_top_Å": {"C–H, parting": 1.52}, "bader_charge_of_the_gas's_atoms_at_its_end_e": -0.6, "barrier_eV": {"r²SCAN+rVV10": 0.39, "rev-vdW-DF2": 0.37, "optB88-vdW": 0.45, "spread": "0.08 eV (21%)"}, "reaction_energy_eV": {"r²SCAN+rVV10": -4.35, "rev-vdW-DF2": -3.58, "optB88-vdW": -3.42, "spread": "0.93 eV (21%)"}, "vibrations": "calculated", "log10_prefactor_per_second_at_250_C": 13.1, "notes_on_the_results": {"doubts": ["On its path the molecule comes near its periodic image, so the values include that contact."]}}, "other_reactions": [{"equation": "Ti(NMe₂)₄ → Ti(NMe₂)₃* + NMe₂*", "no_result": "DFT followed it, but its top, its product or its rate was unsound, so its values are left out. As calculated it wasn't clearly faster than those that are given, though it might be."}], "notes_on_the_results": {"doubts": ["The bound molecule comes within 3.0 Å of its periodic image, so its energy includes that contact."]}}, "HfO₂": {"cell": "1.19 nm², 105 atoms before the gas, 1×1 k-points and 540 eV", "doubts": ["Some of these results are doubtful; see the notes after them."], "whole_molecule": {"held_by": "1 bond between its Ti and the face's O, 1 bond between its N and the face's Hf and 1 hydrogen bond between its N and the face's H", "shortest_distances_Å": {"its Ti to the face's O": 2.04, "its N to the face's Hf": 2.33, "its N to the face's H": 1.78}, "its_most_stretched_bond": "Ti–N, by 13%", "bader_charge_of_the_bound_molecule_e": 0.05, "binding_energy_eV": {"r²SCAN+rVV10": -1.72, "rev-vdW-DF2": -1.39, "optB88-vdW": -1.68, "HSE06-D3(BJ)": -1.68, "ωB97M-V": -1.7, "spread": "0.33 eV (19%)"}, "vibrations": "calculated"}, "fastest_reaction_by_r²SCAN+rVV10_at_250_C": {"equation": "O–H* + Ti(NMe₂)₄ → O–Ti(NMe₂)₃* + HNMe₂", "sort": "exchange of its NMe₂ with the face's O–H", "lengths_at_its_top_Å": {"O–H, parting": 1.2, "H–N, forming": 1.29, "Ti–O, forming": 3.22}, "barrier_eV": {"r²SCAN+rVV10": 0.11, "rev-vdW-DF2": 0.1, "optB88-vdW": 0.12, "HSE06-D3(BJ)": 0.15, "ωB97M-V": 0.22, "spread": "0.12 eV (109%)"}, "reaction_energy_with_the_by_product_in_the_gas_eV": {"r²SCAN+rVV10": -1.77, "rev-vdW-DF2": -1.48, "optB88-vdW": -1.7, "HSE06-D3(BJ)": -1.83, "ωB97M-V": -1.8, "spread": "0.35 eV (20%)"}, "desorption_barrier_of_the_by_product_eV": {"r²SCAN+rVV10": 0.87, "rev-vdW-DF2": 0.71, "optB88-vdW": 0.84, "HSE06-D3(BJ)": 0.75, "ωB97M-V": 0.91, "spread": "0.20 eV (23%)"}, "vibrations": "calculated", "log10_prefactor_per_second_at_250_C": 12.6}, "other_reactions": [{"equation": "Ti(NMe₂)₄ → Ti(NMe₂)₃* + NMe₂*", "doubts": ["Some of these results are doubtful; see the notes after them."], "r²SCAN+rVV10": {"reaction_energy_eV": -0.78}, "notes_on_the_results": {"doubts": ["At 250 °C its product mostly falls back.", "Another proposed path, which might be lower, came to nothing in DFT."]}}], "notes_on_the_results": {"doubts": ["The face has rearranged under the bound molecule, in that 1 of its Hf–O bonds parted. The binding includes that, and no barrier to it was searched for."]}}}, "comparison": {"about": "These are calculated steps on ideal slabs, and no forecast of whether or where a film grows, even where the methods agree. A rule that we built on such steps called 22 of 50 published cases of selective deposition rightly (44%), where always saying “no selectivity” gets 25. What follows comes from the same states as the rates above. The precursor's uptake is how often an empty site gains it for at least a second. Where the bound molecule stays that long, every collision is assumed to count, less any that a calculated saddle before that state turns back. Otherwise it's the collisions times the chance of its likeliest reaction that leaves its central atom there. It has a range where a product can fall back or carry that atom off, or where the whole molecule, if it ignored its neighbours, would fill most sites but leaves within a second, as the further step that uses that state up takes a second or no time. Where r²SCAN+rVV10 has a by-product leave within that second, its calculated exit is the further step, and gives no range.", "log10_of_the_precursor's_uptake_on_Ru(0001)_over_that_on_HfO₂": {"r²SCAN+rVV10": [0.0, 0.0, 0.0], "rev-vdW-DF2": [0.0, 0.0, 0.2], "optB88-vdW": [0.0, 0.0, 0.0], "spread": [0.0, 0.0, 0.2]}, "at_250_C": "By r²SCAN+rVV10, on Ru(0001) the precursor binds by 3.7 eV and stays, and is assumed to be taken up at every collision, which is an upper limit, as any barrier on its way in is left out. On HfO₂ the precursor is taken up by reacting (O–H* + Ti(NMe₂)₄ → O–Ti(NMe₂)₃* + HNMe₂), at about 10^4 s⁻¹. Its calculated uptake is within tenfold on the two by all 3 methods. It's over 1 s⁻¹ on both by all 3 methods."}, "run_times": {"about": "Measured hours of all the calculations that this pair draws on, most of which other records share. A card is a GPU.", "programs": ["dft", "dft", "PET-MAD-S 1.6.0", "simple-dftd3 1.7"], "r²SCAN+rVV10": {"core_hours": 637.89}, "rev-vdW-DF2": {"core_hours": 19.4}, "optB88-vdW": {"core_hours": 24.38}, "HSE06-D3(BJ)": {"core_hours": 26.55, "card_hours": 0.01}, "ωB97M-V": {"core_hours": 118.88, "card_hours": 0.02}, "searches, and other runs": {"core_hours": 209.49, "card_hours": 0.12}}}